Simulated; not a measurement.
{"what": "The passage of one Ru atom through monolayer 1H-WSe₂ with two Se vacancies, one in each face and as close as they can be.", "series": ["Metals through monolayer 1H-WSe₂ with two Se vacancies, one in each face and as close as they can be (the metal changes)", "Ru through openings in monolayer 1H-WSe₂ (the opening changes)", "Ru through sheets with two chalcogen vacancies, one in each face and as close as they can be (the sheet changes)"], "method": "Plane-wave PAW DFT in our DFT code, with a smooth cutoff about 450 eV, Gaussian smearing of 0.01 eV, a dipole correction and a search for lower electronic states at each minimum and top. Structures, and every value that names no other method, are from r²SCAN+rVV10 on Γ alone, at its own lattice constant. The values of HSE06+rVV10, rev-vdW-DF2, RPBE are single points at those structures, and not their own minima or saddles. HSE06's rVV10 has our DFT code's own fitted damping. RPBE has no dispersion. Each value under energies includes the change that r²SCAN+rVV10 gave on a Γ-centred 3×3 k-mesh. The periodic cell is neutral, with one guest, and the sheet free-standing, with no substrate, metal film or field. Energies are static, with no zero-point or thermal terms, and with collinear spin and no spin–orbit coupling.", "search": "The learned potential PET-MAD-S 1.6 proposed the structures: it dropped the atom on up to ten spots of each face (or of one, where they're alike) and put it at 16 random places in the sheet, all within 2.5 Å of the defect's middle, and relaxed 12 ways through, of which 2 had their minima relaxed in DFT. The minima and tops given here were then relaxed in r²SCAN+rVV10, with every atom free and the cell fixed, the tops by a climbing elastic band. The atom was also dropped into the widest channel, and straight over the potential's best landing, in r²SCAN+rVV10 itself. The path is the lowest over all those hops, which may be joined through copies by symmetry. Hops that looked far lower than the highest weren't climbed. No path was tried on which the atom stays behind in place of one of the sheet's, so a lower route may exist.", "lab_check": "The barriers are unchecked, as we found no measured one for a metal's passage through a known opening. Against related measurements, mostly on supported sheets or bulk crystals, r²SCAN+rVV10 missed two of our marks. Taking a top under the free atom's energy plus 0.3 eV as passable, it gave 4 of 5 reported outcomes (3 of them inferred with DFT's help), but not the only one that was blocked, Au at bilayer silica. For K on graphene it gave a binding 46% (0.46 eV) stronger, and a height just over 7% lower, than those on graphite, against marks of 25% and 7%. It met our marks on 6 bond lengths in graphene's holes (1.2% off on average; 4 are EXAFS fits of N-doped carbon powders) and on adatoms' sites and magnetism (5 of 6 right, but not Co's site).", "known_errors": "The search can miss a lower path or minimum. A second one, with other random starts and twice the effort, moved 5 of 58 random cases' barriers by over 0.1 eV: one down by 0.4 eV (53%), and four up by 8 to 14%. Another learned potential led DFT to a barrier over 0.1 eV lower in 2 of 27 (by 4 to 5%), and to such a deeper minimum in 1 of 28 (by 7% of its binding). Cells about twice as large moved 10 barriers by 0.05 eV on average (1.5% of their mean, but 45% of the smallest), and their binding energies by up to 7%, though the cases that depend most on the k-mesh weren't among them. In 4 cases VASP, on the same structures, differed by up to 0.02 eV in the barrier (at most 8%) and up to 0.13 eV in the binding energy (29% of that one).", "definitions": "A minimum counts if the guest has pulled none of the sheet's atoms from its place and lies within 3.3 Å of the defect's axis, or else only where no other was found. A landing is the lowest such one that an atom dropped from that side relaxed into, which can lie within the sheet, or at which the proposed paths stopped at over 2.2 Å from the middle on that side, if the way from there has the same top. A barrier is the path's top over that landing, so it leaves out the energy to get away again afterwards. The binding energy is the free atom's and the empty sheet's, less that of the deepest minimum that counts, which needn't lie on the path. A height is over the sheet's middle plane, as that lies about the atom. The solid metal is hcp Ru.", "empty_sheet": {"cell": "W27Se52", "unstrained_lattice_constant_A": 3.299, "faces_are_alike": true, "widest_straight_channel_radius_to_the_nuclei_A": 1.79, "cell_moment_muB": {"r²SCAN+rVV10": 0.0, "HSE06+rVV10": 0.0, "rev-vdW-DF2": 0.0, "RPBE": 0.0}, "highest_filled_and_lowest_empty_level_from_the_upper_vacuum_eV": {"r²SCAN+rVV10": [-5.39, -4.09], "HSE06+rVV10": [-5.62, -3.93]}, "about": "This is the lowest form that was found from starts near the plain cut. One whose atoms have hopped to other sites could be lower.", "largest_move_as_the_opening_relaxed_A": 0.29}, "free_atom_moment_muB": {"r²SCAN+rVV10": 4.0, "HSE06+rVV10": 4.0, "rev-vdW-DF2": 4.0, "RPBE": 4.0}, "outcome": "In r²SCAN+rVV10 the opening holds the atom 2.5 eV more tightly than the perfect sheet does, so getting away costs more than passing.", "energies": {"barrier_from_above_eV": {"r²SCAN+rVV10": 1.85, "HSE06+rVV10": 2.03, "rev-vdW-DF2": 1.69, "RPBE": 2.05}, "binding_energy_eV": {"r²SCAN+rVV10": 4.67, "HSE06+rVV10": 4.48, "rev-vdW-DF2": 4.83, "RPBE": 3.81}, "top_over_the_free_atom_eV": {"r²SCAN+rVV10": -2.82, "HSE06+rVV10": -2.45, "rev-vdW-DF2": -3.14, "RPBE": -1.77}, "deepest_minimum_over_the_solid_metal_eV": {"r²SCAN+rVV10": 2.0}, "top_over_the_solid_metal_eV": {"r²SCAN+rVV10": 3.86}, "deepest_minimum_over_an_adatom_on_the_perfect_sheet_eV": {"r²SCAN+rVV10": -2.49, "HSE06+rVV10": -2.53, "rev-vdW-DF2": -2.33, "RPBE": -2.21}, "top_over_an_adatom_on_the_perfect_sheet_eV": {"r²SCAN+rVV10": -0.64, "HSE06+rVV10": -0.5, "rev-vdW-DF2": -0.63, "RPBE": -0.16}}, "agreement": {"barrier_from_above": "The 4 functionals span 0.36 eV (19% of r²SCAN+rVV10's value), and agree on the sign.", "binding_energy": "The 4 functionals span 1.02 eV (22% of r²SCAN+rVV10's value), and agree on the sign.", "top_over_the_free_atom": "The 4 functionals span 1.37 eV (49% of r²SCAN+rVV10's value), and agree on the sign."}, "rates": {"about": "log₁₀ of the passages a second of an atom at the upper landing, by Arrhenius's law with an assumed, and not calculated, attempt frequency of 10¹³ per second. It leaves out getting away on the far side, and the atom's leaving by easier ways.", "at_100_C": {"r²SCAN+rVV10": -12.0, "HSE06+rVV10": -14.4, "rev-vdW-DF2": -9.8, "RPBE": -14.7, "spread_in_decades": 4.9}, "at_400_C": {"r²SCAN+rVV10": -0.9, "HSE06+rVV10": -2.2, "rev-vdW-DF2": 0.3, "RPBE": -2.3, "spread_in_decades": 2.7}}, "landing_from_above": {"height_A": 1.97, "nearest_neighbours_A": {"W": [2.58, 2.58, 2.61]}, "guest_hirshfeld_moment_muB": 1.78, "guest_bader_charge_e": -0.02, "largest_move_of_a_sheet_atom_A": 0.08, "cell_moment_muB": {"r²SCAN+rVV10": 2.0, "HSE06+rVV10": 2.0, "rev-vdW-DF2": 2.0, "RPBE": 2.0}, "highest_filled_and_lowest_empty_level_from_the_upper_vacuum_eV": {"r²SCAN+rVV10": [-4.8, -4.0], "HSE06+rVV10": [-5.26, -3.74]}}, "top_of_the_path": {"height_A": -0.0, "nearest_neighbours_A": {"W": [2.29, 2.31, 2.32]}, "guest_hirshfeld_moment_muB": 1.03, "guest_bader_charge_e": -0.46, "sheet_bonds_opened": ["W–W from 2.80 to 3.89 Å", "W–W from 2.80 to 4.06 Å", "W–W from 2.81 to 4.03 Å"], "largest_move_of_a_sheet_atom_A": 0.76, "cell_moment_muB": {"r²SCAN+rVV10": 2.0, "HSE06+rVV10": 2.0, "rev-vdW-DF2": 2.0, "RPBE": 2.0}, "highest_filled_and_lowest_empty_level_from_the_upper_vacuum_eV": {"r²SCAN+rVV10": [-4.97, -4.74], "HSE06+rVV10": [-5.21, -4.76]}, "energy_of_bending_the_sheet_alone_eV": 4.31}, "path": {"about": "From above to below, in r²SCAN+rVV10, without the finer mesh. Energies count from the landing from above, and the images' include the smearing's entropy.", "steps": [{"minimum_eV": 0.0, "height_A": 1.97, "nearest_neighbours_A": {"W": [2.58, 2.58, 2.61]}}, {"hop": "climbed", "top_eV": 1.78, "images_height_A": [1.97, 1.37, 0.76, -0.0, -0.58, -1.09, -1.54, -1.97], "images_eV": [0.0, 0.75, 0.72, 1.78, 0.84, 0.77, 0.47, 0.0], "images_cell_moment_muB": [2.0, 2.0, 0.0, 2.0, 0.0, 0.0, 2.0, 2.0]}, {"minimum_eV": 0.0, "height_A": -1.97, "nearest_neighbours_A": {"W": [2.58, 2.58, 2.61]}}], "crosses_this_far_from_the_axis_A": 0.1, "higher_paths_tops_eV": [1.83]}, "structures": {"about": "Cartesian positions in Å, from r²SCAN+rVV10, of the guest and of 24 of the sheet's atoms about its way.", "cell": [[14.846, 8.572, 0.0], [-14.846, 8.572, 0.0], [0.0, 0.0, 17.0]], "empty": ["W 3.25 -1.87 0.00", "W 1.40 0.81 0.00", "Se 3.16 0.02 1.65", "Se 3.16 0.02 -1.65", "W 4.89 0.95 0.00", "W -1.40 0.81 0.00", "W -3.27 3.76 0.00", "Se -1.59 2.73 1.65", "Se -1.59 2.73 -1.65", "W 0.00 3.75 0.00", "Se 1.59 2.73 1.65", "Se 1.59 2.73 -1.65", "W 3.27 3.76 0.00", "W -1.62 -4.71 0.00", "W -3.25 -1.87 0.00", "Se -1.56 -2.74 1.65", "Se -1.56 -2.74 -1.65", "W 1.62 -4.71 0.00", "W 0.00 -1.62 0.00", "Se 1.56 -2.74 1.65", "Se 1.56 -2.74 -1.65", "W -4.89 0.95 0.00", "Se -3.16 0.02 1.65", "Se -3.16 0.02 -1.65"], "landing_from_above": ["Ru 0.02 -0.01 1.98", "W 3.27 -1.89 0.00", "W 1.47 0.84 0.02", "Se 3.19 0.00 1.67", "Se 3.19 0.00 -1.66", "W 4.90 0.95 0.00", "W -1.47 0.85 0.02", "W -3.28 3.77 0.00", "Se -1.61 2.76 1.67", "Se -1.59 2.76 -1.66", "W 0.00 3.77 0.01", "Se 1.61 2.76 1.66", "Se 1.60 2.76 -1.65", "W 3.28 3.78 0.00", "W -1.63 -4.73 0.00", "W -3.26 -1.88 0.01", "Se -1.59 -2.77 1.66", "Se -1.59 -2.76 -1.65", "W 1.63 -4.72 0.00", "W 0.01 -1.69 0.02", "Se 1.59 -2.76 1.67", "Se 1.59 -2.76 -1.66", "W -4.90 0.95 0.00", "Se -3.19 0.01 1.67", "Se -3.18 0.00 -1.66"], "top_of_the_path": ["Ru 0.02 -0.09 0.00", "W 3.23 -1.88 0.00", "W 1.95 1.18 0.00", "Se 3.31 0.00 1.71", "Se 3.32 0.00 -1.71", "W 4.98 0.92 0.00", "W -1.94 1.16 0.00", "W -3.30 3.88 0.00", "Se -1.65 2.91 1.72", "Se -1.65 2.91 -1.72", "W 0.00 3.80 0.00", "Se 1.66 2.93 1.72", "Se 1.66 2.93 -1.72", "W 3.30 3.89 0.00", "W -1.74 -4.81 0.00", "W -3.24 -1.89 0.00", "Se -1.70 -2.93 1.73", "Se -1.70 -2.93 -1.73", "W 1.73 -4.80 0.00", "W -0.01 -2.38 0.00", "Se 1.69 -2.92 1.73", "Se 1.69 -2.92 -1.73", "W -4.97 0.92 0.00", "Se -3.31 -0.01 1.71", "Se -3.31 -0.01 -1.71"]}, "run_times": ["relaxation with r²SCAN+rVV10 in our DFT code (3 atoms): 8 s on 8 vCPUs (AMD EPYC).", "starting structures, relaxed by the learned potential PET-MAD-S 1.6 (79 atoms): 44 s on 4 vCPUs (AMD EPYC).", "r²SCAN+rVV10 relaxations in our DFT code, with searches for lower electronic states, 19 runs (79 to 80 atoms): 139 to 595 s each on 16 vCPUs (AMD EPYC).", "a search for resting places and paths, by the learned potential PET-MAD-S 1.6 (80 atoms): 713 s on 8 vCPUs (Intel Xeon).", "r²SCAN+rVV10 climbing elastic band in our DFT code, with a search for lower electronic states at its top, 2 runs (80 atoms): 1,727 to 3,964 s each on 16 vCPUs (AMD EPYC).", "single points in our DFT code, with searches for lower electronic states, by r²SCAN+rVV10, rev-vdW-DF2, RPBE, 4 runs (1 to 80 atoms): 30 to 928 s each on 16 vCPUs (AMD EPYC).", "HSE06+rVV10 single point in our DFT code, started from r²SCAN+rVV10's, with searches for lower electronic states, 4 runs (1 to 80 atoms): 26 to 98 s each on one H200.", "single points in our DFT code, with searches for lower electronic states, by r²SCAN+rVV10 (79 atoms): 829 s on 16 vCPUs (AMD EPYC).", "r²SCAN+rVV10 relaxation of the solid metal in our DFT code (2 atoms): 10 s on 8 vCPUs (AMD EPYC)."]}